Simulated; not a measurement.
{"formula": "C8H10N8O4Zn2", "space_group": "C2/c", "property": "refractive index and optical absorption", "method": {"name": "r²SCAN+rVV10 by independent particles, moved to HSE06's gap, without excitons, local fields, phonons or spin–orbit coupling", "program": "dft", "known_error": "In our tests on 54 crystals with direct gaps over 1.2 eV, it missed the refractive index measured below the gap by 3% on average, while Abbe numbers were about a quarter too high, and absorption near the edge was often only half the measured."}, "notes": ["Local fields, which are strong in a molecule or a molecular ion, would lower the index most along its bonds, and can halve the birefringence, though they hardly changed a carbonate's.", "The remaining notes are on the crystal's structure and ground state.", "The gap in r²SCAN+rVV10 is typically 20 to 30% too narrow, by our tests."], "values": {"refractive_index_at_long_wavelengths": 1.57, "electronic_permittivity": 2.45, "refractive_index_at_589_nm": 1.59, "refractive_index_at_589_nm_by_polarisation": {"at 3° from c": 1.51, "along b": 1.58, "nearly perpendicular to the bc plane": 1.66}, "birefringence_at_long_wavelengths": 0.142, "birefringence_at_589_nm": 0.151, "abbe_number": 40, "onset_of_direct_absorption_at_1_per_μm_eV": 5.38, "onset_above_band_gap_eV": 0.0, "onset_of_direct_absorption_at_10_per_μm_eV": 5.48, "direct_absorption_at_589_nm_per_μm": 0, "efficiency_of_an_ideal_solar_cell_0.5_μm_thick_by_direct_absorption_percent": 0.0}, "structure": {"cell": {"a": 22.192, "b": 8.283, "c": 9.195, "beta": 111.67}, "sites": [["Zn", "8f", 0.1732, 0.2358, 0.0318], ["C", "8f", 0.007, 0.4166, 0.5365], ["C", "8f", 0.0525, 0.3243, 0.9703], ["C", "8f", 0.1509, 0.0341, 0.7409], ["C", "8f", 0.2496, 0.0019, 0.7657], ["O", "8f", 0.0469, 0.1819, 0.9214], ["O", "8f", 0.1075, 0.3948, 0.0275], ["N", "8f", 0.0869, 0.013, 0.696], ["N", "8f", 0.1861, 0.1413, 0.848], ["N", "8f", 0.1895, 0.055, 0.186], ["N", "8f", 0.2498, 0.3828, 0.1361], ["H", "8f", 0.033, 0.3421, 0.4808], ["H", "8f", 0.0395, 0.4237, 0.6594], ["H", "8f", 0.0611, 0.0879, 0.7379], ["H", "8f", 0.064, 0.0442, 0.0926], ["H", "8f", 0.207, 0.458, 0.7481]], "relaxed_in": "r²SCAN+rVV10", "starting_structure": "a measured one from the Crystallography Open Database"}, "ground_state": {"method": "r²SCAN+rVV10", "program": "dft", "energy_above_hull_meV_per_atom": 129, "magnetic_order": "none"}, "notes_on_the_results": {"notes": ["Every transition is moved up by 0.93 eV, which makes the least direct gap 5.38 eV, as in HSE06. That is also its band gap.", "The transition across r²SCAN+rVV10's least direct gap, at Γ, is weak: its Kane energy 2|p|²/m is 0.30 eV, as a mean over polarisations. The first transition at that point whose mean Kane energy is 1 eV or more lies 1.06 eV higher. But absorption is strong just above that gap, so the transition across the least direct gap doesn't describe the edge.", "Some polarisation reaches 1 per μm at 5.38 eV, and at 5.52 eV all of them do, a spread of 0.14 eV. The first polarisation lies perpendicular to the ab plane and the last along a, 89° apart.", "Up to 12 eV, the mean ε₂, smoothed by 0.1 eV, has 5 peaks, of which the lowest in energy and the most prominent are 1.7 at 5.6 eV, 1.7 at 6.9 eV, 2.2 at 7.7 eV and 2.1 at 9.1 eV.", "The onsets share the error of HSE06's gap. In our tests on crystals other than halides to which it gave 4 to 6 eV, HSE06 missed 14 measured band gaps by 0.4 eV on average, nearly always too narrow, and 28 edges of absorption by as much, either way."]}, "run_times": {"this_property": ["HSE06 single point with band energies (64 atoms, 9 k-points, bands at 6 k-points): 48 s on 16 vCPUs (AMD EPYC).", "r²SCAN+rVV10 single point with independent-particle optics (64 atoms, 30 k-points, 305 bands, k·p interpolation between the k-points): 44 s on 16 vCPUs (AMD EPYC).", "r²SCAN+rVV10 single point with independent-particle optics (64 atoms, 30 k-points, 1 k-point for the optics, 104 empty bands): 44 s on 16 vCPUs (AMD EPYC).", "Together these used 36 vCPU-minutes."]}}